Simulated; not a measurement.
{"property": "capture of carriers at a defect's level", "host": "silicon", "formula": "Si", "space_group": "Fd-3m", "defect": "Au on a site of Si next to Bi on a site of Si", "symbol": "Au_Si–Bi_Si", "level": "(+1/0)", "series": ["Capture at the levels of Au_Si–Bi_Si in silicon", "Capture at the (+1/0) level of Au_Si in silicon, alone and with a neighbouring defect", "Capture at the (+1/0) level of Bi_Si in silicon, alone and with a neighbouring defect"], "method": "Every value is calculated by DFT, and not measured, in our plane-wave PAW DFT code. Each is under its method's name: the screened hybrid HSE06; DD-r²SCAN, which is r²SCAN with a share of 1/ε∞ = 0.089 of unscreened exact exchange; the middle-range hybrid HISS; or plain r²SCAN, whose gap is too narrow. The cell has 216 sites, on r²SCAN's lattice, with a shifted 2×2×2 k-mesh and smooth cutoffs centred on 330 eV (HSE06 and HISS) and 420 eV (DD-r²SCAN and r²SCAN). Each charge's start came from a search of many sites, shapes and spins in r²SCAN and HSE06, on an earlier build. HSE06 relaxed those starts. To find two states that a downhill path joins, one charge's structure is then given the other charge and relaxed. Each method relaxed both states at those spins, and followed each along the line through the minima, with closed shells kept unpolarised. Lower electronic states were searched for at both minima's structures, and not at the other points. The points take a looser SCF tolerance than the default, which moved a test's energy by under 0.2 meV. Where the carrier leaves its orbital on the defect, the difference of the two curves is extended as a straight line. Levels have Kumagai and Oba's correction (Phys. Rev. B 89, 195205), and count from that method's own band edges. Cross-sections follow Alkauskas, Yan and Van de Walle (Phys. Rev. B 90, 075202), on each method's anharmonic curves. All take HSE06's electron–phonon coupling with the bands within 26 meV of the edge, uncorrected for the cell's charge, and a point charge's Sommerfeld factor at HSE06's harmonic mean mass. That analysis is by our own code. There is no spin–orbit coupling, dispersion term, vibrational entropy or narrowing of the gap by vibrations.", "lab_check": {"result": "This kind missed most of the marks that were set before it was compared with measurements. Only its levels passed. The figures are HSE06's, mostly for Si, Ge and GaN, and no gate oxide or silicon nitride was checked.", "levels": "Passed in HSE06 and DD-r²SCAN, and missed in the other two. 55 of 57 were found, and missed by 0.13 eV on average (10% of the gap), and by up to 0.67. DD-r²SCAN's missed by 0.13, HISS's by 0.18 and r²SCAN's by 0.28. Differences within a host missed by 0.14 eV, which is 90% of their mean size, though those over 0.2 eV had the right sign in 93% of pairs. The only three in oxides (Ga₂O₃ and ZnO) were all about 0.4 eV too shallow (34 to 71% of their depth). HSE06's gaps of GaN and AlN are 8% too narrow, and the other hybrids' 5 to 16% too wide. Oxides' gaps may be further off.", "relaxation_energies": "Missed. 20 were too large by 0.17 eV on average (53% of the measured mean), as an offset and not a factor, and the other hybrids' were larger still. In GaN about 0.07 eV of that comes from how the measured ones are defined. Changes within a host were good to 28%, and those over 0.1 eV had the right sign in 96% of pairs. Ten phonon energies were 37% too low, largely as they leave out the ions beyond the cell.", "light": "Missed. All 16 energies were too low, by 0.45 eV on average (17%; DD-r²SCAN's missed by 12% and HISS's by 11%) and by up to 1.3 in ZnO, though changes over 0.2 eV within a host all had the right sign. Ten widths in GaN were within 11% on average, but their order was unreliable.", "cross_sections": "Missed badly. 30 of 44 got a value. The 16 that release under three times their relaxation energy were off by a median factor of 10, and by up to 10⁵. The other 14 were off by a median factor of about 6,000, and by up to 10¹⁰ or more, nearly all too low, as were all 7 at attractive centres.", "barriers": "Missed. The cross-sections' own had a value for only 11, which missed by 0.02 eV on average, or as much as their size. Of the 16 classical barriers on the curves, 8 were under 0.1 eV, and the rest were 0.12 to 2.3 eV. So a high barrier or a small cross-section here doesn't show that the real capture is slow."}, "known_error": "A random sample, of 69 levels of 25 defects, was repeated in HSE06 in a cell about twice as large, at one k-point. In gaps over 2 eV the levels moved by 0.3% of the gap on average, the relaxation energies by 1.5% of their mean and the barriers by 5% of theirs. In narrower gaps those were 1.3%, 7% and 27%, the last mostly in a few cases. Cross-sections typically moved under twofold, but at worst by over 10⁵ (in Ge). By the later, fuller set of those repeats, about one in nine distances between the minima, and one in seven Huang–Rhys factors, moved by 10% or more. Searching 26 crossings in all coordinates changed their barriers by about 20% of their mean, and lowered 5 by over 0.1 eV. In a small cell, VASP's HSE06 repeated 172 sums of the two relaxation energies to 0.3% of their mean in the wider gaps, and to 0.5% in the narrower. In one more it ended in another electronic state, and was 55% higher. A barrier that rests on an extended curve is rough. Searching 61 defects again, with three times the random moves, found a lower state at 7 of their 183 stable charges (4%).", "definitions": "Q is the mass-weighted distance along the straight line from the higher charge's minimum (x = 0) to the lower's (x = 1). A charge's relaxation energy is its energy at the other's structure above its own minimum. Its phonon energy is from the cell's curvature along Q about that minimum, and its Huang–Rhys factor counts the phonons in its relaxation. A barrier on the curves is the least classical energy at which the two states meet, with the carrier at its band's edge. Tunnelling or a crossing off the line can make a real activation energy far lower, and a repulsive centre's field adds to it. Marcus's is (released − λ)²/4λ, for the mean relaxation energy λ, where the two are within twofold. A capture is inverted if it releases more than the final charge's relaxation energy. Light's energies are vertical ones, between the level and that band's edge. They're given where they lie in the gap and both charges keep the carrier on the defect, and don't show that it glows. A width is at half height, for a Gaussian. It takes one vibration along the line for all those in the cell, and so is narrower than they would give wherever soft and stiff ones both take part. A cross-section is for direct capture by many phonons alone, into one final structure, and is the coefficient over √(3kT/m), with the density-of-states mass. It leaves out capture through excited or hydrogen-like states, other vibrations, Auger capture and light, so a real one can be far larger. The carrier is taken to be in its band, though many oxides trap holes by themselves. A host's atom between the sites, with an empty site beside it, has sometimes just swung aside by about 1 Å, with its bonds whole. A small v is a vacancy.", "notes_with_values_in_HSE06_unless_they_name_another_method": ["Some of these results are doubtful; see the notes after them."], "band_gap_eV": {"HSE06": 1.14, "DD-r²SCAN": 1.15, "HISS": 1.42, "r²SCAN": 0.77}, "level_above_valence_band_eV": {"HSE06": 0.24, "DD-r²SCAN": 0.24, "HISS": 0.38, "r²SCAN": 0.07}, "distance_between_the_minima_u½Å": {"HSE06": 2.04, "DD-r²SCAN": 2.01, "HISS": 1.28, "r²SCAN": 2.22}, "longest_move_of_an_atom_Å": {"HSE06": 0.09, "DD-r²SCAN": 0.09, "HISS": 0.06, "r²SCAN": 0.11}, "states": [{"charge": 1, "net_spin_μB": 3, "structure_in_HSE06": "One Au lies 0.44 Å from a 4-fold site of Si, with 3 Si at 2.41 Å and 1 Bi at 2.75 Å. One Bi lies on a 4-fold site of Si, with 3 Si at 2.62 Å and 1 Au at 2.75 Å. Those two atoms are 2.75 Å apart.", "relaxation_energy_eV": {"HSE06": 0.09, "DD-r²SCAN": 0.09, "HISS": 0.1, "r²SCAN": 0.08}, "phonon_energy_meV": {"HSE06": 14, "DD-r²SCAN": 14, "HISS": 23, "r²SCAN": 11}, "Huang_Rhys_factor": {"HSE06": 6.7, "DD-r²SCAN": 6.5, "HISS": 4.4, "r²SCAN": 6.7}}, {"charge": 0, "net_spin_μB": 2, "structure_in_HSE06": "One Au lies 0.53 Å from a 4-fold site of Si, with 3 Si at 2.39 Å and 1 Bi at 2.77 Å. One Bi lies on a 4-fold site of Si, with 3 Si at 2.61 Å and 1 Au at 2.77 Å. Those two atoms are 2.77 Å apart.", "relaxation_energy_eV": {"HSE06": 0.09, "DD-r²SCAN": 0.09, "HISS": 0.1, "r²SCAN": 0.07}, "phonon_energy_meV": {"HSE06": 14, "DD-r²SCAN": 14, "HISS": 23, "r²SCAN": 11}, "Huang_Rhys_factor": {"HSE06": 6.7, "DD-r²SCAN": 6.5, "HISS": 4.4, "r²SCAN": 6.6}}], "electron_capture": {"reaction": "Au_Si–Bi_Si(+1) + e⁻ → Au_Si–Bi_Si(0)", "centre": "attractive", "energy_released_eV": {"HSE06": 0.9, "DD-r²SCAN": 0.91, "HISS": 1.04, "r²SCAN": 0.7}, "barrier_rests_on_an_extended_curve_in": "HSE06, DD-r²SCAN, HISS and r²SCAN", "barrier_on_the_curves_eV": {"HSE06": 2.04, "DD-r²SCAN": 2.12, "HISS": 2.41, "r²SCAN": 1.37}, "Marcus's_barrier_eV": {"HSE06": 1.79, "DD-r²SCAN": 1.9, "HISS": 2.21, "r²SCAN": 1.29}, "emitted_light_eV": {"HSE06": 0.81, "DD-r²SCAN": 0.82, "HISS": 0.94, "r²SCAN": 0.63}, "its_width_at_0_K_eV": {"HSE06": 0.08, "DD-r²SCAN": 0.08, "HISS": 0.11, "r²SCAN": 0.07}, "absorbed_light_that_frees_the_carrier_eV": {"HSE06": 0.99, "DD-r²SCAN": 1.0, "HISS": 1.14}, "doubts_on_the_cross_section": "In HSE06 the capture releases over three times its relaxation energy, where one vibration gives far too little, and other routes usually take over. An attractive centre often captures much faster through its hydrogen-like states.", "direct_multiphonon_cross_section_at_300_K_cm²": {"HSE06": "under 1e-24", "DD-r²SCAN": "under 1e-24", "HISS": "under 1e-24", "r²SCAN": "under 1e-24"}, "in_HSE06": {"coupling_eV_per_u½Å": 0.0054, "coupling_taken_at": "Au_Si–Bi_Si(0)", "Sommerfeld_factor_at_300_K": 7.4}}, "hole_capture": {"reaction": "Au_Si–Bi_Si(0) + h⁺ → Au_Si–Bi_Si(+1)", "centre": "neutral", "energy_released_eV": {"HSE06": 0.24, "DD-r²SCAN": 0.24, "HISS": 0.38, "r²SCAN": 0.07}, "barrier_rests_on_an_extended_curve_in": "HISS", "barrier_on_the_curves_eV": {"HSE06": 0.06, "DD-r²SCAN": 0.07, "HISS": 0.2, "r²SCAN": 0.0}, "Marcus's_barrier_eV": {"HSE06": 0.06, "DD-r²SCAN": 0.06, "HISS": 0.19, "r²SCAN": 0.0}, "emitted_light_eV": {"HSE06": 0.15, "DD-r²SCAN": 0.15, "HISS": 0.28}, "its_width_at_0_K_eV": {"HSE06": 0.08, "DD-r²SCAN": 0.08, "HISS": 0.11}, "absorbed_light_that_frees_the_carrier_eV": {"HSE06": 0.33, "DD-r²SCAN": 0.33, "HISS": 0.48, "r²SCAN": 0.15}, "direct_multiphonon_cross_section_at_300_K_cm²": {"HSE06": 3.1e-15, "DD-r²SCAN": 2.6e-15, "HISS": 4.1e-17, "r²SCAN": 1.1e-14}, "its_range_among_the_hybrids_in_decades": 1.9, "in_HSE06": {"coupling_eV_per_u½Å": 0.012, "coupling_taken_at": "Au_Si–Bi_Si(+1)", "Sommerfeld_factor_at_300_K": 1.0, "coefficient_at_300_K_cm³_per_s": 4.8e-08, "cross_section_cm²": {"150 K": 1.1e-15, "450 K": 4.2e-15}, "its_activation_energy_near_300_K_eV": 0.03}}, "agreement_between_methods": {"the_level_lies": {"in the gap's lower half": "HSE06, DD-r²SCAN, HISS and r²SCAN"}, "the_lower_barrier_on_the_curves_is": {"the hole's": "HSE06, DD-r²SCAN, HISS and r²SCAN"}, "the_electron's_capture_is": {"inverted": "HSE06, DD-r²SCAN, HISS and r²SCAN"}, "the_hole's_capture_is": {"inverted": "HSE06, DD-r²SCAN and HISS", "not inverted": "r²SCAN"}, "range_of_λ_among_the_hybrids_as_percent_of_its_mean": 12}, "atoms_in_HSE06": {"orbital_that_takes_the_carrier": "By Löwdin's projections at x = 0.5 and one k-point, which can make like atoms differ, it has 29% on Bi1 (mostly p), 12% on Au1 (mostly d) and 5% on Si3 (mostly p), and 10% on the half of the atoms that is furthest from the defect.", "bonds_and_near_distances_that_change_most_Å_from_+1_to_0": ["Si7–Si3 2.341 → 2.318", "Si2–Si9 2.341 → 2.318", "Si8–Si1 2.341 → 2.318", "Si6–Si10 2.344 → 2.323", "Si5–Si11 2.344 → 2.323", "Si4–Si12 2.344 → 2.323"], "columns": "atom | place at x = 0, in Å from the defect's middle | move to x = 1, in Å | moments at x = 0 and 1, in μB", "nearest_atoms": ["Au1 | -0.79 -0.79 -0.79 | -0.05 -0.05 -0.05 | 0.52 0.38", "Bi1 | 0.79 0.79 0.79 | -0.04 -0.04 -0.04 | 0.24 0.03", "Si1 | -2.00 -2.00 0.91 | -0.02 -0.02 -0.03 | 0.25 0.22", "Si2 | 0.91 -2.00 -2.00 | -0.03 -0.02 -0.02 | 0.25 0.22", "Si3 | -2.00 0.91 -2.00 | -0.02 -0.03 -0.02 | 0.25 0.22", "Si4 | 2.32 2.32 -0.69 | 0.00 0.00 0.07 | 0.05 0.01", "Si5 | -0.69 2.32 2.32 | 0.07 0.00 0.00 | 0.05 0.01", "Si6 | 2.32 -0.69 2.32 | 0.00 0.07 0.00 | 0.05 0.01", "Si7 | -3.29 -0.55 -3.29 | -0.02 0.01 -0.02 | 0.05 0.02", "Si8 | -3.29 -3.29 -0.55 | -0.02 -0.02 0.00 | 0.05 0.02", "Si9 | -0.55 -3.29 -3.29 | 0.01 -0.02 -0.02 | 0.05 0.02", "Si10 | 3.58 0.83 3.58 | 0.02 0.01 0.02 | 0.03 0.00", "Si11 | 0.83 3.58 3.58 | 0.01 0.02 0.02 | 0.03 0.00", "Si12 | 3.58 3.58 0.83 | 0.02 0.02 0.01 | 0.03 0.00"]}, "curves_in_HSE06": {"columns": "x | Q in u½Å | the cell's energy in eV above its own minimum, of Au_Si–Bi_Si(+1) | of Au_Si–Bi_Si(0). Brackets mark a point that the curve leaves out, as one charge's electrons are changing their state there or before it, and a dash one that wasn't obtained.", "points": ["-5.44 | -11.07 | 2.562 | –", "-3.92 | -7.97 | 1.385 | –", "-2.54 | -5.17 | 0.596 | (0.985)", "-1.22 | -2.49 | 0.140 | 0.445", "0.00 | 0.00 | 0.000 | 0.091", "0.25 | 0.51 | 0.006 | 0.051", "0.50 | 1.02 | 0.023 | 0.023", "0.75 | 1.53 | 0.051 | 0.006", "1.00 | 2.04 | 0.092 | 0.000", "2.23 | 4.54 | 0.454 | 0.141", "3.54 | 7.21 | (1.059) | 0.602", "4.87 | 9.91 | – | 1.400", "6.27 | 12.76 | – | 2.599"]}, "host_crystal": {"primitive_cell_Å": ["0.0000 2.7221 -2.7221", "-2.7221 -2.7221 0.0000", "0.0000 2.7221 2.7221"], "supercell_matrix": [[-3, -6, -3], [-3, 0, 3], [-3, 0, -3]], "nearest_image_Å": 16.3, "means_over_directions_in_HSE06": {"optical_permittivity": 11.22, "static_permittivity": 11.2}, "masses_of_one_band_and_valley_in_HSE06": {"electron": {"density_of_states": 0.32, "harmonic_mean": 0.26}, "hole": {"density_of_states": 0.57, "harmonic_mean": 0.22}}}, "notes_on_the_results": {"notes_with_values_in_HSE06_unless_they_name_another_method": ["Au_Si–Bi_Si(+1) has parallel spins that are shared among several atoms, which a hybrid's single determinant may favour too much.", "In the search for starts Au_Si–Bi_Si(+1) had another spin within 0.1 eV, so its spin is undecided.", "In r²SCAN the search's lowest Au_Si–Bi_Si(+1) had a net spin of 1 μB, but that method's values here are at HSE06's spin.", "At the other charge's structure Au_Si–Bi_Si(+1) has a lower electronic state than the one whose values are given: by 0.07 eV in r²SCAN (net spin 1 μB).", "This Au_Si–Bi_Si(0) lies 0.02 eV above the lowest that was found at that charge, which has a net spin of 0 μB against this one's 2. The level between the two charges' lowest states is at 0.22 eV from the valence band's edge.", "Au_Si–Bi_Si(0) has parallel spins that are shared among several atoms, which a hybrid's single determinant may favour too much.", "One carrier changes the net spin by only 1 μB, so no single capture joins the two charges' lowest states."]}, "run_times": ["HSE06 relaxation and search for lower electronic states in our DFT code, 3 runs (216 atoms): 39 to 43 s each on one H100.", "HSE06 in our DFT code: both charges' relaxations, the points of both curves, and the searches for lower electronic states (216 atoms): 365 s on one H100.", "HSE06 relaxation of the perfect supercell, and band edges in the primitive cell, in our DFT code (216 atoms): 14 s on one H100.", "HSE06 electron–phonon couplings with the band edges in our DFT code (216 atoms): 321 s on one H100.", "DD-r²SCAN in our DFT code: both charges' relaxations, the points of both curves, and the searches for lower electronic states (216 atoms): 730 s on one H100.", "DD-r²SCAN relaxation of the perfect supercell, and band edges in the primitive cell, in our DFT code (216 atoms): 18 s on one H100.", "HISS in our DFT code: both charges' relaxations, the points of both curves, and the searches for lower electronic states (216 atoms): 462 s on one H100.", "HISS relaxation of the perfect supercell, and band edges in the primitive cell, in our DFT code (216 atoms): 37 s on one H200.", "r²SCAN in our DFT code: both charges' relaxations, the points of both curves, and the searches for lower electronic states (216 atoms): 3,935 s on 32 vCPUs (Intel Xeon 6975P-C).", "r²SCAN relaxation of the perfect supercell, and band edges in the primitive cell, in our DFT code (216 atoms): 38 s on 32 vCPUs (AMD EPYC)."]}